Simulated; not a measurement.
{"formula": "Au2SbTe2", "space_group": "P-3m1", "property": "optical response and colour of a metal", "method": {"name": "r²SCAN+rVV10", "program": "dft", "known_error": "In our tests on 21 metals, its reflectance near 633 nm missed the measured one by 4 percentage points in the median, but by 19 to 28 in copper, TiN and AuAl₂, and in an earlier test by 38 in VN."}, "notes": ["The spectrum is that of independent particles, without local fields or spin–orbit coupling. The free electrons' damping isn't calculated, but taken as 0.1 eV. The transitions between bands are smeared by 0.1 eV, and their lifetimes, which would smooth peaks and dips, are left out.", "A reflectance is a flat surface's at normal incidence, and the colour is that of its mirror reflection in daylight. They and ε are means over polarisations. The film is free-standing and has that mean ε, and the sunlight is AM1.5G. The sphere is far smaller than the wavelength, and a value for a range is a mean over photon energy.", "r²SCAN+rVV10 puts the filled d bands of Au too high, so any transitions from them begin too low, in a true metal by some tenths of an eV. Local fields would change ε most for light polarised perpendicular to its layers.", "The lowest plasmon is taken as the first energy at which ε₁ rises through zero with an ε₂ under 2, or under 5 if that zero is sharp. The strongest peak of energy loss can lie far higher. Over 8 eV ε₁ often grazes zero, so the plasmon can be many eV wide, and another zero could have counted. Its energy hasn't been tested against measurement."], "structure": {"cell": {"a": 4.055, "c": 8.925}, "sites": [["Au", "2d", "1/3", "2/3", 0.1854], ["Sb", "1a", 0, 0, 0], ["Te", "2d", "1/3", "2/3", 0.6508]], "relaxed_in": "r²SCAN+rVV10", "starting_structure": "a calculated one from the Alexandria database"}, "values": {"unscreened_plasma_energy_of_free_electrons_eV": 5.35, "polarisation_of_plasmon_and_onset": "none, as they are those of the mean ε", "lowest_plasmon_eV": 15.66, "interband_onset_eV": null, "reflectance_percent": {"450 nm": 63, "550 nm": 70, "633 nm": 71, "650 nm": 70}, "permittivity_at_633_nm": {"ε1": -16, "ε2": 26}, "interband_ε2": {"0.5 eV": 105, "0.75 eV": 47, "1 eV": 45, "1.25 eV": 38, "1.5 eV": 31, "2 eV": 25, "3 eV": 10, "5 eV": 6.9}, "plasmonic_quality_−ε1/ε2_at_633_nm": 0.59, "colour_CIELAB": {"L*": 87, "a*": -1, "b*": 6, "C*": 6}, "sunlight_absorbed_by_an_opaque_piece_percent": 29, "daylight_through_a_10_nm_film_percent": 20, "width_of_hyperbolic_range_eV": 0.0, "absorption_of_a_small_sphere_in_water_um2_per_um3": {"400 to 700 nm": 16, "700 to 1350 nm": 3.6}, "mean_interband_ε2_from_800_to_2500_nm": 47}, "ground_state": {"method": "r²SCAN+rVV10", "program": "dft", "energy_above_hull_meV_per_atom": 109, "magnetic_order": "none"}, "notes_on_the_results": {"notes": ["The free electrons' plasma energy is 5.35 eV (5.3 across c and 5.4 along c). The mean ε₁ first rises through zero at 10.95 eV, but with an ε₂ of 2.1 that is too damped to count as a plasmon. With such a loss a zero counts only if its width is under a fifth of its energy, and this one's width is 8.99 eV. The lowest zero that is sharp, or has little loss, is the plasmon at 15.66 eV.", "The mean ε₂ of the transitions between bands is already over 1 at 0.3 eV, the lowest energy that is looked at, so no onset is given. A clear window, in which it stays under 1 just above the plasmon, is looked for only where the plasmon lies under 5 eV.", "At 633 nm, depending on the polarisation, it reflects 70% across c and 72% along c, a contrast of 2 points.", "The absorption of a small sphere of it in water has no strong, clear peak between 0.5 and 5 eV, but rises to 86 μm² per μm³ by 5 eV. The sphere's plasmon needs ε₁ near −3.5 and a small ε₂.", "From 4.01 eV to 4.26 eV, ε₁ is negative for one polarisation and positive for another, and that is the widest of several such stretches. But to count as hyperbolic it has to be larger in size than ε₂ in both, and no such range is 0.05 eV wide. Within that stretch it comes nearest at 4.16 eV, where ε is 0.35 + 9.3i across c and −5.7 + 3.8i along c."]}, "run_times": {"this_property": ["r²SCAN+rVV10 single point with independent-particle optics (5 atoms, 540 k-points, 80 bands, k·p interpolation between the k-points): 61 s on 4 vCPUs (Intel Xeon)."]}}